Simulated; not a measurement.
{"formula": "Sr3Fe2PdO9", "space_group": "P-3m1", "property": "magnetic ground state among collinear orders", "method": {"name": "r²SCAN+U (U = 2.5 eV on Fe)", "program": "dft", "known_error": "On oxides and halides with a U in our tests, it told rightly whether a magnet has a net moment or is an antiferromagnet in 158 of 184, missed measured ordered moments by 0.3 μB on average, and gave an order to 10 of 11 that really have none. Its competing phases and elements may have used one too. Put on one zero, their energies agreed within 0.13 meV per atom in nine of ten, but about one magnetic run in fifty ended in another state."}, "notes": ["The moments are spins alone, and a site's is that within a sphere whose radius is about 0.4 of its atom's shortest bond.", "A label such as O2 counts that element's sites, in the structure's order.", "Moments that are too large can reverse the polarisation's sign, as they do in iron."], "caution": "Some of these results are doubtful; see the notes after them.", "values": {"magnetic_order": "ferromagnetic", "kind_of_order_is_decided_in_this_method": true, "net_moment_μB_per_formula_unit": 8.35, "magnetisation_T": 0.55, "site_moments_μB": {"Fe": 3.47, "Pd": 0.29, "O2": 0.07}, "spin_polarisation_at_fermi_level_percent": -51, "list_of_orders": [{"order": "parallel spins", "energy_meV_per_magnetic_atom": 0}, {"order": "spins opposed in none of the Fe–Fe pairs at 3.86 Å and all at 5.53 Å", "energy_meV_per_magnetic_atom": 10.4}, {"order": "spins opposed in 1/6 of the Fe–Fe pairs at 3.86 Å and 1/3 at 5.53 Å", "energy_meV_per_magnetic_atom": 41}, {"order": "spins opposed in 1/3 of the Fe–Fe pairs at 3.86 Å and 2/3 at 5.53 Å", "energy_meV_per_magnetic_atom": 70}, {"order": "spins opposed in all of the Fe–Fe pairs at 3.86 Å and none at 5.53 Å", "energy_meV_per_magnetic_atom": 256}]}, "structure": {"cell": {"a": 5.488, "c": 6.728}, "sites": [["Sr", "1a", 0, 0, 0], ["Sr", "2d", "1/3", "2/3", 0.3368], ["Fe", "2d", "1/3", "2/3", 0.8368], ["Pd", "1b", 0, 0, 0.5], ["O", "3e", 0.5, 0, 0], ["O", "6i", 0.1694, 0.8306, 0.6717]], "relaxed_in": "r²SCAN+U (U = 2.5 eV on Fe)", "starting_structure": "a calculated one from the Alexandria database"}, "ground_state": {"method": "r²SCAN+U", "program": "dft", "energy_above_hull_meV_per_atom": 35}, "notes_on_the_results": {"notes": ["By their coarse meshes of k-points, the list's energies can be several meV off.", "The polarisation is averaged over about 0.1 eV, and is negative since it favours the minority spin.", "The pairs that O bridges at over 140° are Fe–O–Fe at 3.86 Å (180°); and Fe–O–Pd at 3.90 Å (180°).", "This is the lowest state found from 16 collinear starts. The list's distances and energies, per Fe, are from rougher runs with fewer k-points, on the structure relaxed from parallel spins. With the two compared states relaxed and with the full k-points, the best other state lies 8.2 meV per Fe higher. The list leaves out further states, from +143 up.", "The electrons with a U may settle in several states, and this is the lowest that a search found in this cell.", "The minority spin has a gap of 0.86 eV, with the Fermi level within 0.05 eV of its lower edge.", "The crystal comes out as a metal with its U, which suits insulators: a U favours moments, and an order of charges or orbitals that would open a gap can be missed."]}}